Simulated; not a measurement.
{"formula": "AgGaSeS", "space_group": "Cc", "property": "infrared spectrum", "method": {"name": "r²SCAN, from the harmonic vibrations at Γ and the Born charges", "program": "dft", "known_error": "In our tests of r²SCAN on 200 measured infrared and Raman lines of 41 crystals, half of the frequencies were within 1.6% and nine in ten within 7%, soft ones worst, but no intensity was compared with a measurement."}, "notes": ["By symmetry, the optical modes are 10A′ + 11A″, seen in both Raman and infrared spectra.", "Only a few kinds of bond are examined in naming a mode's motion, so it may also stretch others.", "The lines are at their harmonic, transverse frequencies. Stability away from Γ wasn't calculated. Intensities are areas, averaged over directions and for a mole of the formula as it's written. A relative one has the largest as 100. Brackets give the direction of the field that is absorbed. Only the main shares of the kinetic energy are given.", "The remaining notes are on the crystal's structure and ground state.", "r²SCAN puts Cu's and Ag's filled d levels too high, so such a compound's gap is typically 0.6 to 1.1 eV too narrow, and can close."], "structure": {"cell": {"a": 8.315, "b": 8.338, "c": 6.71, "beta": 127.41}, "sites": [["Ag", "4a", 0, 0.1449, 0], ["Ga", "4a", 0.0147, 0.3787, 0.5024], ["Se", "4a", 0.1504, 0.1361, 0.746], ["S", "4a", 0.1206, 0.3995, 0.2571]], "relaxed_in": "r²SCAN", "starting_structure": "a calculated one from the Materials Project"}, "values": {"infrared_active_lines": 21, "strongest_line_cm-1": 344, "its_intensity_km_per_mol": 219, "total_intensity_km_per_mol": 925, "highest_polar_longitudinal_frequency_cm-1": 374, "lines": [{"frequency_cm-1": 29, "symmetry": "A″ (∥ b)", "relative_intensity": 0, "raman_active": true, "kinetic_energy": "Ag 73%, Se 16%"}, {"frequency_cm-1": 33, "symmetry": "A′ (⊥ b)", "relative_intensity": 0, "raman_active": true, "kinetic_energy": "Ag 74%"}, {"frequency_cm-1": 55, "symmetry": "A″ (∥ b)", "relative_intensity": 0, "raman_active": true, "kinetic_energy": "Ag 88%"}, {"frequency_cm-1": 60, "symmetry": "A′ (⊥ b)", "relative_intensity": 0, "raman_active": true, "kinetic_energy": "Ag 54%, Ga 29%"}, {"frequency_cm-1": 89, "symmetry": "A″ (∥ b)", "relative_intensity": 1, "raman_active": true, "kinetic_energy": "Ag 44%, Ga 35%, Se 17%"}, {"frequency_cm-1": 89, "symmetry": "A′ (⊥ b)", "relative_intensity": 1, "raman_active": true, "kinetic_energy": "Ga 41%, Ag 41%"}, {"frequency_cm-1": 134, "symmetry": "A″ (∥ b)", "relative_intensity": 5, "raman_active": true, "kinetic_energy": "Se 40%, Ga 37%, Ag 22%"}, {"frequency_cm-1": 137, "symmetry": "A′ (⊥ b)", "relative_intensity": 5, "raman_active": true, "kinetic_energy": "Ga 37%, Se 34%, Ag 24%"}, {"frequency_cm-1": 146, "symmetry": "A′ (⊥ b)", "relative_intensity": 19, "raman_active": true, "kinetic_energy": "Se 70%, Ag 19%"}, {"frequency_cm-1": 154, "symmetry": "A″ (∥ b)", "relative_intensity": 2, "raman_active": true, "kinetic_energy": "Se 78%, Ag 20%"}, {"frequency_cm-1": 178, "symmetry": "A″ (∥ b)", "relative_intensity": 0, "raman_active": true, "kinetic_energy": "Ga 66%, S 16%"}, {"frequency_cm-1": 210, "symmetry": "A′ (⊥ b)", "relative_intensity": 3, "raman_active": true, "kinetic_energy": "Se 48%, Ga 29%, S 22%"}, {"frequency_cm-1": 217, "symmetry": "A′ (⊥ b)", "relative_intensity": 60, "raman_active": true, "kinetic_energy": "S 70%"}, {"frequency_cm-1": 227, "symmetry": "A″ (∥ b)", "relative_intensity": 0, "raman_active": true, "kinetic_energy": "S 54%, Se 36%"}, {"frequency_cm-1": 231, "symmetry": "A″ (∥ b)", "relative_intensity": 30, "raman_active": true, "kinetic_energy": "S 43%, Se 37%, Ga 18%", "motion": "stretches Ga–Se"}, {"frequency_cm-1": 242, "symmetry": "A″ (∥ b)", "relative_intensity": 18, "raman_active": true, "kinetic_energy": "Ga 63%, Se 36%", "motion": "stretches Ga–Se"}, {"frequency_cm-1": 247, "symmetry": "A′ (⊥ b)", "relative_intensity": 38, "raman_active": true, "kinetic_energy": "Se 52%, Ga 36%", "motion": "stretches Ga–Se"}, {"frequency_cm-1": 301, "symmetry": "A′ (⊥ b)", "relative_intensity": 55, "raman_active": true, "kinetic_energy": "S 69%, Ga 29%", "motion": "stretches Ga–S"}, {"frequency_cm-1": 315, "symmetry": "A″ (∥ b)", "relative_intensity": 53, "raman_active": true, "kinetic_energy": "S 73%, Ga 26%", "motion": "stretches Ga–S"}, {"frequency_cm-1": 344, "symmetry": "A′ (⊥ b)", "relative_intensity": 100, "raman_active": true, "kinetic_energy": "S 80%, Ga 19%", "motion": "stretches Ga–S"}, {"frequency_cm-1": 346, "symmetry": "A″ (∥ b)", "relative_intensity": 30, "raman_active": true, "kinetic_energy": "S 89%", "motion": "stretches Ga–S"}]}, "ground_state": {"method": "r²SCAN", "program": "dft", "energy_above_hull_meV_per_atom": 3, "magnetic_order": "none"}, "notes_on_the_results": {"notes": ["The Born charges, as means over directions and each element's atoms, are 1.12 for Ag, 2.75 for Ga, −1.79 for Se and −2.08 for S. A line's dipole needn't follow from the mean Born charges, since their principal values run from −2.59 to −1.17 for Se and from −3.01 to −1.41 for S."]}, "run_times": {"this_property": ["r²SCAN DFPT Γ-point phonons, permittivity and Born charges with their ground state (8 atoms, 120 k-points, 420-point k-mesh for the density and further k-points of its own for the field's response): 7 s on one H100 GPU."]}}